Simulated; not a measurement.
{"formula": "Ac2NpPuN6", "space_group": "P2_1/c", "property": "effective masses", "method": {"name": "r²SCAN without spin–orbit coupling or phonons, as the bare bands' conductivity masses, averaged over each edge's carriers at 300 K", "program": "The DFT code and BoltzTraP2 26.3.1"}, "notes": ["A carrier's mass is the harmonic mean over directions.", "The distance to the next band is the least at one k-point, among the states within 0.1 eV of the edge.", "A density-of-states mass is that of one band with both spins which would hold as many carriers.", "The moments are held in their order, which a real crystal may have lost at 300 K. Another order, even of nearly the same energy, can halve or double a heavy mass.", "In reality an actinide's 5f bands are much changed by spin–orbit coupling and by correlation, which are left out, so the figures for any edge that is made of them are only a rough guide.", "Coordinates of k are in the reciprocal axes of the conventional cell.", "The remaining notes are on the crystal's structure and ground state.", "A partly filled 5f shell has several states in r²SCAN, and a calculation can end in one that is up to 0.1 eV per atom above the lowest, with another gap and another ranking of the magnetic orders.", "The ground state's moments on neptunium and plutonium are the spins alone, without the orbital moments that spin–orbit coupling brings. The real moments on neptunium and plutonium, and their order, may be quite different, or they may vanish.", "r²SCAN puts the filled 5f levels of neptunium and plutonium too high and the empty ones too low, so the real gap may be much wider than r²SCAN's.", "The ground state's two gaps alone don't show whether spin–orbit coupling has inverted the bands.", "With spin–orbit coupling a gap in r²SCAN is usually too narrow, unless the bands are inverted, so it needn't be nearer the real one than the gap without.", "r²SCAN can choose the wrong magnetic order, or give one to a crystal that really has none."], "caution": "Some of these results are doubtful; see the notes after them.", "structure": {"cell": {"a": 6.015, "b": 6.069, "c": 10.376, "beta": 124.33}, "sites": [["Ac", "4e", 0.2584, 0.0275, 0.7539], ["Np", "2a", 0, 0, 0], ["Pu", "2d", 0.5, 0, 0.5], ["N", "4e", 0.1615, 0.0125, 0.2304], ["N", "4e", 0.2873, 0.7002, 0.0369], ["N", "4e", 0.3082, 0.2141, 0.0342]], "relaxed_in": "r²SCAN", "starting_structure": "a calculated one from the Alexandria database"}, "values": {"electron_mass_mₑ": 3.5, "electron_masses_by_direction_mₑ": {"at 11° from the normal to the bc plane": 2.2, "along b": 4.0, "at 11° from c": 7.2}, "electron_density_of_states_mass_mₑ": 2.2, "effective_density_of_conduction_states_at_300_K_per_cm3": 8e+19, "conduction_bottom_at": "zone-boundary point k = (0.5, 0, 0)", "distance_to_the_next_conduction_band_of_its_spin_eV": 0.11, "distance_to_the_conduction_bottom_of_the_other_spin_eV": 0.42, "hole_mass_mₑ": 4.0, "hole_masses_by_direction_mₑ": {"at 9° from a": 2.5, "along b": 4.3, "at 9° from the normal to the ab plane": 8.6}, "hole_density_of_states_mass_mₑ": 3.9, "effective_density_of_valence_states_at_300_K_per_cm3": 1.9e+20, "valence_top_at": "near k = (0, 0.22, 0)", "distance_to_the_next_valence_band_of_its_spin_eV": 0.0, "distance_to_the_valence_top_of_the_other_spin_eV": 0.25}, "ground_state": {"method": "r²SCAN", "program": "dft", "energy_above_hull_meV_per_atom": 2, "magnetic_order": "ferrimagnetic"}, "notes_on_the_results": {"notes": ["HSE06 puts the valence top at Γ, so the holes' masses may differ from these.", "The gap of these bands, 0.67 eV, is well under HSE06's, 1.93, so their edges may be other states than the real ones, or have other shapes."], "on_the_method": {"known_error": "We have no test on magnets or on bands as narrow as its electrons' and holes', whose masses depend strongly on the functional, and whose real carriers often hop as small polarons."}}, "run_times": {"this_property": ["r²SCAN single point with band energies, 5 runs (20 atoms, 120 k-points, spin-polarised): from 1.8 min (bands at 320 k-points) to 5.5 min (bands at 294 k-points) on 16 vCPUs, summing to 16 min.", "BoltzTraP2, band interpolation and Boltzmann transport (20 atoms, 15 bands, 415 irreducible k-points): 8 s on 4 vCPUs (AMD EPYC).", "Together these used 4.2 vCPU-hours."]}}